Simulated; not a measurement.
{"series": "Competing phases: rutile TiO₂ with n times 1 Be for Ti and 1 interstitial Be, in the lowest arrangement found, stress-free", "what_changes": "the share", "about": "These values are gathered from the members' own records, and the series may have further members that aren't given here. A pair of members is compared in the methods that have both. The methods disagree on it if two put it in opposite orders, each by more than any stated margin, and it's otherwise too close to tell if one is within that margin. Signs are counted likewise. A percentage is null where the mean size is within the margin. Agreement between methods doesn't show that they're right.", "quantities": [{"quantity": "the anatase phase's energy over the rutile one's, in meV per formula unit", "methods_and_checks": [{"for": ["n = 0"], "about": "DFT in VASP at 0 K, in small ordered cells, from structures that the learned potential PET-MAD proposed. Each functional has its own relaxations, but for HSE06, which is on the r²SCAN+rVV10 structures. Of the checks against measurements that bear on such cells, r²SCAN+rVV10 passed none and missed 1, as the members' records say. Every method here puts undoped anatase, brookite and α-PbO₂-type TiO₂ below rutile, though all three are measured to lie above it."}, {"for": ["n = 1 in 16 formula units, Ti₁₅Be₂O₃₂", "n = 1 in 8 formula units, Ti₇Be₂O₁₆"], "about": "DFT in VASP at 0 K, in small ordered cells, from structures that the learned potential PET-MAD proposed. Each functional has its own relaxations, but for HSE06, which is on the r²SCAN+rVV10 structures. Of the checks against measurements that bear on such cells, r²SCAN+rVV10 passed none and missed 1, as the members' records say. A doped cell is one arrangement in one shape of cell, either of which can decide the sign of a change. Every method here puts undoped anatase, brookite and α-PbO₂-type TiO₂ below rutile, though all three are measured to lie above it."}], "members": [{"member": "n = 0", "r²SCAN+rVV10": -4.3, "PBEsol": -62.8, "LDA": -34.6, "HSE06": -91.3}, {"member": "n = 1 in 16 formula units, Ti₁₅Be₂O₃₂", "note": "The rutile cell is partly rebuilt, since its framework has 1 bond that the ideal phase lacks. ", "r²SCAN+rVV10": 84.4, "PBEsol": 22.1, "LDA": 52.9, "HSE06": 3.5}, {"member": "n = 1 in 8 formula units, Ti₇Be₂O₁₆", "note": "The rutile cell is partly rebuilt, since its framework has 1 bond that the ideal phase lacks.", "r²SCAN+rVV10": 156.3, "PBEsol": 109.7, "LDA": 138.3, "HSE06": 91.5}], "agreement": {"margin": 1.5, "all methods": {"on_each_member's_sign": {"agree": 3, "disagree": 0}, "on_each_pair's_order": {"agree": 3, "disagree": 0}}, "PBEsol against r²SCAN+rVV10": {"on_each_member's_sign": {"agree": 3, "disagree": 0}, "on_each_pair's_order": {"agree": 3, "disagree": 0}, "mean_difference": -55.8, "mean_absolute_difference_as_percent_of_the_mean_size": 68.3, "mean_absolute_difference_in_changes_between_members_as_percent_of_their_mean_size": 9.8}, "LDA against r²SCAN+rVV10": {"on_each_member's_sign": {"agree": 3, "disagree": 0}, "on_each_pair's_order": {"agree": 3, "disagree": 0}, "mean_difference": -26.6, "mean_absolute_difference_as_percent_of_the_mean_size": 32.6, "mean_absolute_difference_in_changes_between_members_as_percent_of_their_mean_size": 8.4}, "HSE06 against r²SCAN+rVV10": {"on_each_member's_sign": {"agree": 3, "disagree": 0}, "on_each_pair's_order": {"agree": 3, "disagree": 0}, "mean_difference": -77.6, "mean_absolute_difference_as_percent_of_the_mean_size": 95.0, "mean_absolute_difference_in_changes_between_members_as_percent_of_their_mean_size": 13.8}}}]}